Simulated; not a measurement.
{"formula": "Ag7CrF12", "space_group": "R-3", "property": "orbital make-up of the electronic states", "method": {"name": "r²SCAN+U (U = 1 eV on Cr), with Löwdin's projections of the states", "program": "our DFT code", "known_error": "In our tests on eleven compounds of Cr to Ni, VASP's U, which acts on other orbitals than our DFT code's, gave the d states 1 to 9 points more of the valence edge, in one made the lowest empty state another band's, and moved the d states' centre up by up to 0.4 eV and the anion's p down by up to 0.6 in the five where those were compared, while another choice of orbitals often changes a share by 10 to 60% of itself."}, "notes": ["Our DFT code projects the states on free atoms' orbitals, made orthogonal by Löwdin's method, and our own script averages over energy, so counts and shares are approximate.", "A shell's centre is the mean energy of the middle 80% of its filled states, over all its element's atoms, and its marks are the means around their 10% and 90% points. Its count includes its share of the bonds, so a formally empty shell has one too.", "What a shell has below the lowest energy that is counted, as in the 2s bands of N, O and F, is left out, so its count can be short.", "Energies are from the Fermi level, and states are counted down to −12 eV. A shell may have gaps between its marks, so its centre is a mean and needn't be a level. Weight in a distant band can pull a mark far out, and the centre too.", "The U lowers the filled states of the shell that it acts on and raises the empty ones, so these figures depend on its size.", "Densities of states are of both spins, and are converged to about 5%, except beside narrow peaks and in dips. Those at the Fermi level are averaged over about 0.1 eV, so beside a steep edge they take in its tail.", "The rest of the states lies in shells that aren't named, such as most elements' outer s, or in no orbital, as between the atoms. Most metals' empty p shells aren't projected on, so their neighbours' counts and shares take in part of that weight.", "The remaining notes are on the crystal's structure and ground state.", "r²SCAN+U can choose the wrong magnetic order, or give one to a crystal that really has none."], "caution": "The crystal's structure or ground state is in some doubt; see the notes after the results.", "structure": {"cell": {"a": 12.777, "c": 6.186}, "sites": [["Ag", "3a", 0, 0, 0], ["Ag", "18f", 0.0241, 0.4407, 0.1833], ["Cr", "3b", 0, 0, 0.5], ["F", "18f", 0.0136, 0.4256, 0.6925], ["F", "18f", 0.0421, 0.9052, 0.3207]], "relaxed_in": "r²SCAN+U (U = 1 eV on Cr)", "starting_structure": "a calculated one from the Alexandria database"}, "values": {"filled_shells": {"Ag 4d": {"electrons_per_atom": 9.7, "centre_eV": -1.95, "lower_mark_eV": -4.3, "upper_mark_eV": -0.8}, "Cr 3d": {"electrons_per_atom": 3.9, "centre_eV": -2.7, "lower_mark_eV": -5.6, "upper_mark_eV": -0.5}, "F 2p": {"electrons_per_atom": 5.7, "centre_eV": -4.03, "lower_mark_eV": -5.5, "upper_mark_eV": -1.5}}, "states_at_the_fermi_level_per_eV_per_atom": 0.29, "mean_states_per_eV_per_atom_in_ranges_from_the_fermi_level": {"−1.5 to 0 eV": 1.07, "−0.3 to 0 eV": 0.38, "0 to 0.3 eV": 0.31, "0 to 1.5 eV": 0.067}, "shares_at_the_fermi_level_percent": {"Ag 4d": 58, "F 2p": 32, "Cr 3d": 5, "the rest": 5}, "states_at_the_fermi_level_per_eV_per_atom_of_its_element": {"Ag 4d": 0.47, "Cr 3d": 0.31, "F 2p": 0.15}}, "ground_state": {"method": "r²SCAN+U", "program": "our DFT code", "energy_above_hull_meV_per_atom": 66, "magnetic_order": "ferromagnetic"}, "notes_on_the_results": {"notes": ["Within 1.5 eV of the Fermi level the density of states, per eV and atom and averaged over about 0.1 eV, is highest (2.53) at −1.35 eV. It stays above half of that from −2.12 to −1.18 eV, which reaches beyond those 1.5 eV. Within 1.5 eV of the Fermi level it is lowest (0.000) at +1.05 eV.", "The remaining notes are on the crystal's structure and ground state.", "The electrons with a U may settle in several states, and this is the lowest that a search found in this cell.", "The ground state's Fermi level lies about 0.3 eV below a gap of about 1.4 eV, with 2 holes between them for every 20 atoms.", "The crystal comes out as a metal with its U, which suits insulators: a U favours moments, and an order of charges or orbitals that would open a gap can be missed."]}, "run_times": {"this_property": ["Our DFT code, r²SCAN+U single point with density of states (20 atoms, 7×7×7 k-mesh, 12×12×12 k-mesh for the density of states, spin-polarised): 2.0 min on 16 vCPUs (AMD EPYC)."]}}